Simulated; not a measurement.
{"subject": "Diffusion of one Cl adatom on Fe(100)", "series": ["Adatoms on Fe(100), in which the adatom changes", "Cl adatoms on metals' bcc (100) faces, in which the substrate's metal changes"], "method": {"RPBE": "Plane-wave PAW in the DFT code, with a cutoff of 420 eV (the middle of a smooth one), 3 × 3 k-points centred on Γ, Gaussian smearing of 0.15 eV extrapolated to zero, and a dipole correction. Spin is collinear, with a free moment. Each site and saddle is converged to 0.03 eV/Å on DFT's own forces, and each saddle's DFT curvature along its path is negative or nearly zero, unless a doubt says otherwise. Forces had an SCF tolerance of 1e-6 eV an atom, which is looser than the default. Each energy had the default, and the program's search for lower electronic states. In a magnetic slab that search keeps the order of the slab's moments.", "r²SCAN+rVV10": "Converged in the same way at its own lattice constant (-0.2%), with a cutoff of 510 eV. Its points began at RPBE's, and it had no search of its own for other sites or paths.", "search": "The learned potential PET-OMat-S v1.0.0, corrected to this case's 15 RPBE points, proposed the structures. From 5 unlike places it found 3 sites and traced 4 paths between sites. Exchange with the surface's atoms isn't covered. Every energy here is DFT's, but which sites a saddle joins, and the stability of each point in other directions, rest on that corrected potential.", "left_out": "The energies have no zero-point or thermal part, and no spin–orbit coupling. The cell is neutral, and the surface has no defects but those named."}, "known_errors": ["Against 87 measured barriers on flat faces, mostly of metals, r²SCAN+rVV10's median error is 26% (0.08 eV), more often too high than too low, which misses our mark of 20%. Between cases that share an adatom or a substrate and differ by over 0.1 eV, it has the right order in 169 of 186 pairs, with a mean error of 47% of the mean difference. The measurements have errors too, and those of different laboratories sometimes differ severalfold. On the 67 that all three have, the median errors are 25% in r²SCAN+rVV10, 26% in PBEsol and 19% in RPBE.", "Against 26 measured adsorption energies of metal atoms, nearly all on metals, r²SCAN+rVV10's median error is 26% (0.53 eV; always guessing the measured median gives 15%), and it binds too strongly in 21. That misses our mark of 10%.", "A harder search from other starts, begun on another potential, was made for 24 random cases of this sort. It changed none of 31 barriers by over 0.03 eV, and 2 more had a value in only one of the searches. Rearranged structures are only met by chance, and it met one over 0.1 eV below the usual search's lowest in 1 of those cases. In one its lowest site was 1.6 eV (20%) higher.", "In 15 random cases on flat metals, two more layers with a finer k-mesh and more vacuum changed barriers by a mean of 0.01 eV (2% of their mean size) and at most 0.03 eV, and adsorption energies by a mean of 0.04 eV (1% or less of their mean size) and at most 0.14 eV. In 1 case the larger cell gave no barrier. In one more the two cells' lowest sites were unlike structures, 2.8 eV apart.", "In 11 random cases on flat metals, a wider cell changed barriers by a mean of 0.01 eV (3% of their mean size) and at most 0.07 eV, and adsorption energies by a mean of 0.04 eV (1% of their mean size) and at most 0.11 eV. In one more the two cells' lowest sites were unlike structures, 1.1 eV apart."], "meanings": "An adsorption energy is from the clean slab and the free atom, and is negative where the atom binds. A barrier for hopping is the highest saddle on the lowest route that was found from the adatom's lowest site to a copy of it, less that site's energy. A structure counts as rearranged, and not as a site, if an atom of the slab has left its place, or if the adatom lies over 2 Å below where it would touch the slab from above (by covalent radii).", "energies_eV": {"barrier for hopping, in the easiest direction": {"RPBE": 0.061, "r²SCAN+rVV10": 0.06}, "adsorption energy": {"RPBE": -3.682, "r²SCAN+rVV10": -4.228}}, "rates_per_second": {"about": "At 25, 100, 250 and 400 °C, for crossing one copy of that saddle from the site that its barrier counts from, by transition-state theory with no tunnelling or recrossing. Every method takes RPBE's prefactors, which treat the adatom alone, on a held slab, as a quantum harmonic oscillator. The prefactors haven't been checked against measurements, and an error of 0.1 eV in a barrier changes a rate 49-fold at 25 °C and 5.6-fold at 400 °C.", "hopping, in the easiest direction": {"prefactor": "2.4e12, 2.4e12, 2.3e12, 2.3e12 (from vibrations of 1.5, 3.2 and 6.5 THz at the site, and 2.4 and 5.6 THz across the saddle)", "RPBE": "2.2e11, 3.5e11, 6.0e11, 8.1e11", "r²SCAN+rVV10": "2.3e11, 3.6e11, 6.2e11, 8.3e11"}}, "routes_in_RPBE": {"barrier for hopping, in the easiest direction": "Routes of this height span the whole plane. On the corrected potential one of them has 2 moves, of 1.5 and 1.5 Å, and advances by (0.0, 2.9) Å."}, "sites_and_saddles_in_RPBE": {"lowest site": {"place": "a bridge", "nearest_neighbours_A": "2 Fe at 2.39", "height_over_the_clean_slab's_outermost_atom_A": 2.14, "most_displaced_atom_of_the_slab": "Fe, by 0.19 Å", "adatom's_Bader_charge_e": -0.65, "adatom's_Hirshfeld_moment_muB_along_the_top_layer's": 0.16, "change_in_the_work_function_eV": 0.28, "atoms_around_the_adatom_A": "Cl 0.00 0.00 0.00; Fe 1.33 0.00 -1.98; Fe -1.33 0.00 -1.99; Fe 1.42 2.84 -2.16; Fe -1.43 2.84 -2.16; Fe 1.42 -2.84 -2.16; Fe -1.43 -2.84 -2.16; Fe 0.00 1.42 -3.58; Fe 0.00 -1.43 -3.58"}, "saddle of the hop": {"energy_over_the_lowest_site_eV": 0.061, "place": "0.5 Å from a fourfold hollow", "nearest_neighbours_A": "1 Fe at 2.46, 1 Fe at 2.47", "height_over_the_clean_slab's_outermost_atom_A": 1.99, "most_displaced_atom_of_the_slab": "Fe, by 0.14 Å", "adatom's_Bader_charge_e": -0.66, "adatom's_Hirshfeld_moment_muB_along_the_top_layer's": 0.15, "change_in_the_work_function_eV": 0.23, "adatom's_rough_share_of_the_motion_along_the_path": 0.92, "atoms_around_the_adatom_A": "Cl 0.00 0.00 0.00; Fe -0.84 1.35 -1.88; Fe -0.85 -1.35 -1.88; Fe 1.90 -1.37 -1.95; Fe 1.91 1.38 -1.95; Fe 0.53 0.00 -3.48; Fe -2.31 0.00 -3.42"}, "other site 1": {"energy_over_the_lowest_site_eV": 0.029, "place": "a fourfold hollow", "nearest_neighbours_A": "4 Fe at 2.63", "height_over_the_clean_slab's_outermost_atom_A": 1.86, "most_displaced_atom_of_the_slab": "Fe, by 0.13 Å", "adatom's_Bader_charge_e": -0.67, "adatom's_Hirshfeld_moment_muB_along_the_top_layer's": 0.15, "change_in_the_work_function_eV": 0.16, "atoms_around_the_adatom_A": "Cl 0.00 0.00 0.00; Fe 1.36 1.35 -1.79; Fe -1.35 1.36 -1.79; Fe 1.36 -1.35 -1.79; Fe -1.36 -1.36 -1.79; Fe 0.00 0.00 -3.39"}}, "clean_surface": {"work_function_eV": {"RPBE": 3.71, "r²SCAN+rVV10": 3.82}, "top_layer's_d_band_centre_from_the_Fermi_level_eV": {"RPBE": {"Fe": -1.15}}, "largest_Hirshfeld_moment_of_an_atom_muB": {"RPBE": 3.12, "r²SCAN+rVV10": 3.29}}, "free_atom": {"moment_muB": {"RPBE": 1.0, "r²SCAN+rVV10": 1.0}}, "run_times": ["r²SCAN+rVV10 relaxation of a bulk metal in the DFT code (1 atoms): 10 s on 8 vCPUs (AMD EPYC).", "r²SCAN+rVV10 relaxation of a clean slab (96 atoms): 678 s on 16 vCPUs (AMD EPYC).", "RPBE relaxation of a bulk metal in the DFT code (1 atoms): 7 s on 8 vCPUs (AMD EPYC).", "RPBE relaxation of a clean slab, 2 runs (96 atoms): 72 to 321 s each on 16 vCPUs (AMD EPYC).", "search for sites and paths on the learned potential PET-OMat-S v1.0.0 (97 atoms): 70 s on 8 vCPUs (Intel Xeon).", "RPBE single points that steer the search in the DFT code, 3 runs (97 atoms): 14 to 19 s each on one H100.", "search for sites and paths on the learned potential PET-OMat-S v1.0.0, corrected to the DFT points so far, 8 runs (97 atoms): 116 to 312 s each on 8 vCPUs (AMD EPYC, Intel Xeon).", "RPBE points that settle a minimum, and its search for lower states, in the DFT code, 2 runs (97 atoms): 38 to 41 s each on one H100.", "RPBE points that settle a saddle, and its search for lower states, in the DFT code, 2 runs (97 atoms): 39 to 66 s each on one H100.", "RPBE single point of a clean slab, with the search for lower states, in the DFT code (96 atoms): 370 s on 16 vCPUs (AMD EPYC).", "RPBE states of a free atom in the DFT code (1 atoms): 31 s on 8 vCPUs (AMD EPYC).", "RPBE single points for the adatom's vibrations in the DFT code, 2 runs (97 atoms): 32 to 37 s each on one H100.", "r²SCAN+rVV10 single point of a clean slab, with the search for lower states, in the DFT code (96 atoms): 722 s on 16 vCPUs (AMD EPYC).", "r²SCAN+rVV10 states of a free atom in the DFT code (1 atoms): 708 s on 8 vCPUs (Intel Xeon).", "r²SCAN+rVV10 points that settle a minimum, and its search for lower states, in the DFT code, 2 runs (97 atoms): 57 to 68 s each on one H100.", "r²SCAN+rVV10 points that settle a saddle, and its search for lower states, in the DFT code (97 atoms): 69 s on one H100."]}